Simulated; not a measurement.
{"formula": "Y2TiO5", "space_group": "Pnma", "property": "surface energy and band edges", "of": {"face": "(0 0 1)", "termination": "YO, with O at 0.81 Å beneath it as cut"}, "method": {"name": "r²SCAN on a slab, with HSE06 for the band edges that are marked so", "program": "dft", "known_error": "In our tests on ten faces, ionisation energies were on average 0.4 eV off in HSE06 and 0.8 in r²SCAN, and up to 1.1 and 1.7 too low (MgO), and seven faces' affinities 0.3 and 0.4 eV off on average, and up to 0.9 and 1.2; the surface energy is untested."}, "notes": ["The band edges are the crystal's own, and leave out the face's states in the gap.", "The cut breaks 10.5 Y–O (2.30 to 2.38 Å) and 5.2 Ti–O (1.90 Å) bonds per nm², for the two new faces together.", "The slab is bare and stoichiometric. A learned potential (PET-OMat) chose its cut and starting positions, from which r²SCAN relaxed it, with its middle held. A reconstruction may have been missed.", "The remaining notes are on the crystal's structure and ground state.", "In a wide-gap oxide of Ti, V, Nb, Ta, Mo or W, the gap in r²SCAN is typically 0 to 15% below the measured edge of absorption, by our tests."], "structure": {"cell": {"a": 10.342, "b": 3.687, "c": 11.242}, "sites": [["Y", "4c", 0.1157, 0.25, 0.2231], ["Y", "4c", 0.1362, 0.25, 0.5564], ["Ti", "4c", 0.1737, 0.25, 0.8809], ["O", "4c", 0.0065, 0.25, 0.8459], ["O", "4c", 0.2249, 0.25, 0.043], ["O", "4c", 0.2561, 0.25, 0.7299], ["O", "4c", 0.2652, 0.25, 0.3837], ["O", "4c", 0.4944, 0.25, 0.1052]], "relaxed_in": "r²SCAN", "starting_structure": "a calculated one from the Materials Project", "slab": {"atoms": 64, "thickness_A": 22.5, "surface_cell": {"a": 3.69, "b": 10.34, "gamma": 90.0}}}, "values": {"surface_energy_J_per_m2": 1.38, "ionisation_energy_eV": 5.73, "electron_affinity_eV": 1.87, "ionisation_energy_hse06_eV": 6.45, "electron_affinity_hse06_eV": 1.27, "gap_at_face_eV": 3.15, "filled_surface_states_above_valence_top_eV": 0.24, "empty_surface_states_below_conduction_bottom_eV": 0.46, "tensile_surface_stress_averaged_over_directions_N_per_m": 2.4, "outer_atoms_move_out_from_slab_middle_A": {"Y": -0.14, "O": 0.04}}, "ground_state": {"method": "r²SCAN", "program": "dft", "energy_above_hull_meV_per_atom": 0, "magnetic_order": "none"}, "notes_on_the_results": {"notes": ["Another cut of this face gives 1.4 J/m²."]}, "run_times": {"this_property": ["The learned potential PET-OMat, first guess at the structure, which DFT may not use (32 atoms): 10 s on 4 vCPUs (Intel Xeon).", "The learned potential PET-OMat, screening and relaxations of candidate slabs, 4 runs: from 2.5 min (at most 128 atoms, 1 face) to 11 min (at most 128 atoms, 14 faces) on 16 vCPUs (Intel Xeon), summing to 23 min.", "r²SCAN relaxation in a fixed cell, 8 runs (cell with vacuum): from 99 s (32 atoms, 10 k-points, 12 steps) to 58 min (192 atoms, 4 k-points, 7 steps) on 16 vCPUs, summing to 1.7 h.", "r²SCAN single point, 7 runs (cell with vacuum): from 38 s (64 atoms, 12 k-points) to 8.2 min (192 atoms, 4 k-points) on 16 vCPUs (AMD EPYC), summing to 16 min.", "r²SCAN single point, 7 runs (32 atoms): from 20 s (8 k-points, cell with vacuum) to 56 s (12 k-points, cell with vacuum) on 4 vCPUs (AMD EPYC), summing to 3.7 min.", "r²SCAN single point with band energies, 4 runs (cell with vacuum): from 93 s (64 atoms, 12 k-points, bands at 21 k-points) to 18 min (192 atoms, 4 k-points, bands at 12 k-points) on 16 vCPUs (AMD EPYC), summing to 27 min.", "r²SCAN single point with band energies, 2 runs (32 atoms, bands at 1 k-point): 13 s (12 k-points) and 15 s (24 k-points) on 4 vCPUs (AMD EPYC).", "HSE06 single point with band energies (32 atoms, 12 k-points, bands at 2 k-points): 82 s on 16 vCPUs (AMD EPYC).", "HSE06 single point (128 atoms, 2 k-points, cell with vacuum): 47 min on 32 vCPUs (Intel Xeon).", "HSE06 single point, 2 runs (32 atoms, 8 k-points, cell with vacuum): 5.3 to 5.5 min each on 16 vCPUs (AMD EPYC).", "Together these used 74 vCPU-hours.", "These runs were for 4 cuts of its faces together."]}}